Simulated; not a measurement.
{"formula": "SrNi5Sb3", "space_group": "Cmcm", "property": "electric field gradients and quadrupole couplings", "method": {"name": "r²SCAN", "program": "our DFT code", "known_error": "In our tests on 74 crystals, 83 quadrupole couplings of various elements lay typically 10% from the measured ones, and within 25% four times in five, though small ones can be far off."}, "notes": ["The gradients are for atoms at rest. Vzz is the tensor's principal value of largest size. A coupling is the size of eQVzz/h, for the isotope's tabulated quadrupole moment Q (Stone, IAEA, INDC(NDS)-0833, 2021). A site's number counts its element's sites in the structure's order.", "Spin–orbit coupling is left out, which can move the gradients at and beside Sb. In our tests it moved some heavy elements' by next to nothing, and Bi's in Bi₂Se₃ by over half."], "caution": "Some of these results are doubtful; see the notes after them.", "structure": {"cell": {"a": 4.012, "b": 12.81, "c": 12.439}, "sites": [["Sr", "4c", 0, 0.1787, 0.25], ["Ni", "4a", 0, 0, 0], ["Ni", "8f", 0, 0.1832, 0.57], ["Ni", "8f", 0, 0.4589, 0.1441], ["Sb", "4c", 0, 0.9012, 0.25], ["Sb", "8f", 0, 0.3734, 0.54]], "relaxed_in": "r²SCAN", "starting_structure": "a calculated one from the Open Quantum Materials Database"}, "values": {"sites": {"Sr": {"Vzz_1e21_V_per_m2": 0.28, "asymmetry": 0.49, "isotope": "87Sr", "quadrupole_coupling_size_MHz": 2.08, "highest_NQR_line_MHz": 0.34}, "Ni1": {"Vzz_1e21_V_per_m2": 2.77, "asymmetry": 0.85, "isotope": "61Ni", "quadrupole_coupling_size_MHz": 10.9, "highest_NQR_line_MHz": 6.05}, "Ni2": {"Vzz_1e21_V_per_m2": 1.79, "asymmetry": 0.53, "isotope": "61Ni", "quadrupole_coupling_size_MHz": 7.01, "highest_NQR_line_MHz": 3.66}, "Ni3": {"Vzz_1e21_V_per_m2": 1.02, "asymmetry": 0.24, "isotope": "61Ni", "quadrupole_coupling_size_MHz": 3.98, "highest_NQR_line_MHz": 2.01}, "Sb1": {"Vzz_1e21_V_per_m2": -7.25, "asymmetry": 0.72, "Vzz_axis": "along a", "isotope": "121Sb", "quadrupole_coupling_size_MHz": 95.2, "highest_NQR_line_MHz": 26.4}, "Sb2": {"Vzz_1e21_V_per_m2": 2.78, "asymmetry": 0.36, "Vzz_axis": "along a", "isotope": "121Sb", "quadrupole_coupling_size_MHz": 36.5, "highest_NQR_line_MHz": 10.7}}}, "ground_state": {"method": "r²SCAN", "program": "our DFT code", "energy_above_hull_meV_per_atom": 7, "magnetic_order": "none"}, "notes_on_the_results": {"notes": ["By Löwdin's projections, Sb1's p orbital along the axis of Vzz holds 1.27 electrons, and the two across it 1.23 each on average; Sb2's p orbital along the axis of Vzz holds 1.25 electrons, and the two across it 1.25 each on average. These counts move charge from anions to cations, so they compare only between sites with like neighbours, and to about 0.03 electron. In our tests an imbalance of under 0.2 electron followed the gradient poorly.", "The gradient at Ni1, Ni2 and Ni3 is less sure than the known error says. In our repeats of gradients over 0.3 × 10²¹ V/m² that passed our other checks, our DFT code's and VASP's sizes differed by over a quarter at 17 of 48 sites of Ni and 12 of 44 of Ir, against 4% of all others.", "At Sr, Ni1, Ni2 and Ni3, a coarser mesh of k-points may change the gradient by up to a quarter, or by 0.04 × 10²¹ V/m² where it is small.", "Where the asymmetry is near 1, Vzz's sign and axis say little."]}, "run_times": {"this_property": ["Our DFT code, r²SCAN single point with electric field gradients, 2 runs (18 atoms): 22 s (288 k-points) and 58 s (640 k-points) on 16 vCPUs (Intel Xeon).", "Our DFT code, r²SCAN single point (18 atoms, 288 k-points): 61 s on 16 vCPUs (Intel Xeon).", "Together these used 38 vCPU-minutes."]}}